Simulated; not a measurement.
{"formula": "C14H10O6S", "space_group": "P2_1/m", "property": "electric field gradients and quadrupole couplings", "method": {"name": "r²SCAN+rVV10", "program": "dft", "known_error": "In our tests on 74 crystals, 83 quadrupole couplings of various elements lay typically 10% from the measured ones, and within 25% four times in five, though small ones can be far off."}, "notes": ["The gradients are for atoms at rest. Vzz is the tensor's principal value of largest size. A coupling is the size of eQVzz/h, for the isotope's tabulated quadrupole moment Q (Stone, IAEA, INDC(NDS)-0833, 2021). A site's number counts its element's sites in the structure's order.", "Our tests had no ²H. Where water or a CH₃, NH₃ or NH₄ group turns, a measured coupling is an average, and can be far smaller.", "The remaining notes are on the crystal's structure and ground state.", "In a crystal of molecules, the gap in r²SCAN+rVV10 was typically 35 to 45% narrower than by G₀W₀ in our tests."], "caution": "Some of these results are doubtful; see the notes after them.", "structure": {"cell": {"a": 4.847, "b": 22.809, "c": 5.596, "beta": 108.11}, "sites": [["C", "4f", 0.0245, 0.0984, 0.0905], ["C", "4f", 0.0664, 0.124, 0.3255], ["C", "4f", 0.1096, 0.6699, 0.6489], ["C", "4f", 0.2017, 0.6169, 0.1181], ["C", "4f", 0.228, 0.0533, 0.0546], ["C", "4f", 0.3283, 0.689, 0.8604], ["C", "4f", 0.3779, 0.6629, 0.0945], ["H", "4f", 0.0758, 0.6912, 0.4689], ["H", "4f", 0.2335, 0.5955, 0.2977], ["H", "4f", 0.2369, 0.1077, 0.4863], ["H", "4f", 0.4204, 0.5119, 0.7854], ["H", "4f", 0.5467, 0.6799, 0.2552], ["O", "2e", 0.1966, 0.25, 0.9544], ["O", "2e", 0.441, 0.25, 0.421], ["O", "4f", 0.1965, 0.0312, 0.8464], ["O", "4f", 0.4427, 0.0407, 0.2569], ["S", "2e", 0.4576, 0.25, 0.1676]], "relaxed_in": "r²SCAN+rVV10", "starting_structure": "a measured one from the Crystallography Open Database"}, "values": {"sites": {"C1": {"Vzz_1e21_V_per_m2": 2.45, "asymmetry": 0.62}, "C2": {"Vzz_1e21_V_per_m2": 3.35, "asymmetry": 0.09}, "C3": {"Vzz_1e21_V_per_m2": 3.21, "asymmetry": 0.2}, "C4": {"Vzz_1e21_V_per_m2": 3.37, "asymmetry": 0.09}, "C5": {"Vzz_1e21_V_per_m2": 3.75, "asymmetry": 0.77}, "C6": {"Vzz_1e21_V_per_m2": -2.35, "asymmetry": 0.47}, "C7": {"Vzz_1e21_V_per_m2": 3.25, "asymmetry": 0.23}, "H1": {"Vzz_1e21_V_per_m2": 2.78, "asymmetry": 0.06, "isotope": "2H", "quadrupole_coupling_size_MHz": 0.192, "highest_NQR_line_MHz": 0.147}, "H2": {"Vzz_1e21_V_per_m2": 2.8, "asymmetry": 0.04, "isotope": "2H", "quadrupole_coupling_size_MHz": 0.193, "highest_NQR_line_MHz": 0.147}, "H3": {"Vzz_1e21_V_per_m2": 2.88, "asymmetry": 0.06, "isotope": "2H", "quadrupole_coupling_size_MHz": 0.199, "highest_NQR_line_MHz": 0.152}, "H4": {"Vzz_1e21_V_per_m2": 2.28, "asymmetry": 0.15, "isotope": "2H", "quadrupole_coupling_size_MHz": 0.157, "highest_NQR_line_MHz": 0.124}, "H5": {"Vzz_1e21_V_per_m2": 2.82, "asymmetry": 0.07, "isotope": "2H", "quadrupole_coupling_size_MHz": 0.195, "highest_NQR_line_MHz": 0.149}, "O1": {"Vzz_1e21_V_per_m2": 12.0, "asymmetry": 0.16, "Vzz_axis": "towards a neighbouring S", "isotope": "17O", "quadrupole_coupling_size_MHz": 7.42, "highest_NQR_line_MHz": 2.21}, "O2": {"Vzz_1e21_V_per_m2": 12.0, "asymmetry": 0.21, "Vzz_axis": "along c (towards a neighbouring S)", "isotope": "17O", "quadrupole_coupling_size_MHz": 7.44, "highest_NQR_line_MHz": 2.21}, "O3": {"Vzz_1e21_V_per_m2": -13.2, "asymmetry": 0.38, "Vzz_axis": "at 87° to its shortest bond (to C)", "isotope": "17O", "quadrupole_coupling_size_MHz": 8.14, "highest_NQR_line_MHz": 2.38}, "O4": {"Vzz_1e21_V_per_m2": 12.3, "asymmetry": 0.12, "Vzz_axis": "at 46° to the line to its nearest atom, an H", "isotope": "17O", "quadrupole_coupling_size_MHz": 7.63, "highest_NQR_line_MHz": 2.28}, "S": {"Vzz_1e21_V_per_m2": 0.83, "asymmetry": 0.94, "isotope": "33S", "quadrupole_coupling_size_MHz": 1.4, "highest_NQR_line_MHz": 0.794}}}, "ground_state": {"method": "r²SCAN+rVV10", "program": "dft", "energy_above_hull_meV_per_atom": 209, "magnetic_order": "none"}, "notes_on_the_results": {"notes": ["By Löwdin's projections, O2's p orbital along the axis of Vzz holds 1.45 electrons, and the two across it 1.76 each on average; O3's p orbital along the axis of Vzz holds 1.81 electrons, and the two across it 1.49 each on average; O4's p orbital along the axis of Vzz holds 1.36 electrons, and the two across it 1.73 each on average. These counts move charge from anions to cations, so they compare only between sites with like neighbours, and to about 0.03 electron. In our tests such counts followed large changes of a gradient, but not always those of about 10%.", "Where the asymmetry is near 1, Vzz's sign and axis say little.", "The remaining notes are on the crystal's structure and ground state.", "The crystal's relaxation moved far from the starting structure.", "Its volume ends 7% smaller than in the measured structure from which it began. The calculation leaves out thermal and zero-point expansion."]}, "run_times": {"this_property": ["r²SCAN+rVV10 single point with electric field gradients (62 atoms, 60 k-points): 31 s on 16 vCPUs (Intel Xeon).", "r²SCAN+rVV10 single point (62 atoms, 60 k-points): 25 s on 16 vCPUs (AMD EPYC).", "Together these used 15 vCPU-minutes."]}}